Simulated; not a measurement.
{"formula": "Ni4PdCu4", "space_group": "I4/mmm", "property": "electric field gradients and quadrupole couplings", "method": {"name": "r²SCAN", "program": "our DFT code", "known_error": "In our tests on 74 crystals, none a known magnet or with a U, 83 quadrupole couplings lay typically 10% from the measured ones, but small ones can be far off, and in four salts with nearly degenerate d orbitals Fe's Mössbauer splittings were mostly 1.6 to 3 times too large."}, "notes": ["The gradients are for atoms at rest. Vzz is the tensor's principal value of largest size. A coupling is the size of eQVzz/h, for the isotope's tabulated quadrupole moment Q (Stone, IAEA, INDC(NDS)-0833, 2021).", "The gradient at Pd is what is left of large parts that cancel. In our repeats of gradients over 0.3 × 10²¹ V/m² that passed our other checks, our DFT code's and VASP's sizes differed by over a quarter at 3 of 36 sites of Pd and 12 of 55 of Pt.", "The gradient at Ni is less sure than the known error says. In our repeats of gradients over 0.3 × 10²¹ V/m² that passed our other checks, our DFT code's and VASP's sizes differed by over a quarter at 17 of 48 sites of Ni and 12 of 44 of Ir, against 4% of all others.", "The remaining notes are on the crystal's structure and ground state.", "r²SCAN can give a metal moments that are too large, or that the real one lacks, and can choose the wrong order."], "caution": "Some of these results are doubtful; see the notes after them.", "structure": {"cell": {"a": 7.579, "c": 3.587}, "sites": [["Ni", "8i", 0.3437, 0, 0], ["Pd", "2a", 0, 0, 0], ["Cu", "8h", 0.3286, 0.3286, 0]], "relaxed_in": "r²SCAN", "starting_structure": "a calculated one from the Alexandria database"}, "values": {"sites": {"Ni": {"Vzz_1e21_V_per_m2": -0.57, "asymmetry": 0.64, "isotope": "61Ni", "quadrupole_coupling_size_MHz": 2.25, "highest_NQR_line_MHz": 1.2}, "Pd": {"Vzz_1e21_V_per_m2": -0.4, "asymmetry": 0.85, "isotope": "105Pd", "quadrupole_coupling_size_MHz": 6.35, "highest_NQR_line_MHz": 1.72}, "Cu": {"Vzz_1e21_V_per_m2": 1.23, "asymmetry": 0.14, "Vzz_axis": "at right angles to c", "isotope": "63Cu", "quadrupole_coupling_size_MHz": 6.55, "highest_NQR_line_MHz": 3.28}}}, "ground_state": {"method": "r²SCAN", "program": "our DFT code", "energy_above_hull_meV_per_atom": 78, "magnetic_order": "antiferromagnetic", "kind_of_order_is_decided_in_this_method": false}, "notes_on_the_results": {"notes": ["Among the atoms of Cu, Vzz lies along 2 different directions.", "By Löwdin's projections, Cu's d orbitals hold 9.76 electrons, and dxy + dx²−y² − (dxz + dyz)/2 − dz² is +0.01, with z along the axis of Vzz. These counts move charge from anions to cations, so they compare only between sites with like neighbours, and to about 0.03 electron. A positive imbalance makes Vzz more positive, but uneven p orbitals, which aren't counted, often outweigh it.", "At Ni and Pd, a coarser mesh of k-points may change the gradient by up to a quarter, or by 0.04 × 10²¹ V/m² where it is small.", "The gradients are those of the magnetic state, whose order, uneven filling of the orbitals or slight distortion can give a site a gradient or an asymmetry that the structure's symmetry forbids. Where it makes a site's atoms differ, the largest is given. Vzz runs from +1.19 to +1.23 at Cu. An NQR line leaves out the hyperfine field of that order, which would split it.", "Where the asymmetry is near 1, Vzz's sign and axis say little.", "The remaining notes are on the crystal's structure and ground state.", "The magnetic order is undecided, since the lowest states are too close to rank with confidence."]}, "run_times": {"this_property": ["Our DFT code, r²SCAN single point with electric field gradients, 2 runs (18 atoms, spin-polarised): 53 s (450 k-points) and 3.0 min (900 k-points) on 16 vCPUs.", "Our DFT code, r²SCAN single point (18 atoms, 648 k-points, spin-polarised): 3.6 min on 16 vCPUs (Intel Xeon).", "Together these used 2.0 vCPU-hours."]}}